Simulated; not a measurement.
{"formula": "SrTa2O6", "space_group": "P4/mmm", "property": "effective masses", "method": {"name": "r²SCAN without spin–orbit coupling or phonons, as the bare bands' conductivity masses, averaged over each edge's carriers at 300 K", "program": "The DFT code and BoltzTraP2 26.3.1", "known_error": "In our tests against HSE06 with spin–orbit coupling, r²SCAN's mean masses were 8% off for the electrons of 12 semiconductors and 13% off for the holes of nine, which were mostly too light."}, "notes": ["A carrier's mass is the harmonic mean over directions.", "The distance to the next band is the least at one k-point, among the states within 0.1 eV of the edge.", "Spin–orbit coupling on its heavy atoms can change the masses markedly.", "The remaining notes are on the crystal's structure and ground state.", "The gap in r²SCAN is typically 20 to 30% too narrow, by our tests."], "values": {"electron_mass_mₑ": 0.45, "electron_masses_by_direction_mₑ": {"in the ab plane": 0.3, "along c": 22}, "electron_density_of_states_mass_mₑ": 0.97, "effective_density_of_conduction_states_at_300_K_per_cm3": 2.4e+19, "conduction_bottom_at": "Γ", "distance_to_the_next_conduction_band_eV": 0.08, "hole_mass_mₑ": 1.9, "hole_masses_by_direction_mₑ": {"in the ab plane": 2.4, "along c": 1.4}, "hole_density_of_states_mass_mₑ": 5.5, "effective_density_of_valence_states_at_300_K_per_cm3": 3.2e+20, "valence_top_at": "M", "distance_to_the_next_valence_band_eV": 0.0}, "structure": {"cell": {"a": 3.932, "c": 7.969}, "sites": [["Sr", "1a", 0, 0, 0], ["Ta", "2h", 0.5, 0.5, 0.2605], ["O", "1c", 0.5, 0.5, 0], ["O", "1d", 0.5, 0.5, 0.5], ["O", "4i", 0, 0.5, 0.2334]], "relaxed_in": "r²SCAN", "starting_structure": "a calculated one from the Open Quantum Materials Database"}, "ground_state": {"method": "r²SCAN", "program": "dft", "energy_above_hull_meV_per_atom": 27, "magnetic_order": "none"}, "notes_on_the_results": {"notes": ["Two bands meet at the valence top.", "The remaining notes are on the crystal's structure and ground state.", "The crystal lies 27 meV per atom above another structure of this formula, a measured one (COD 1534928) in space group Pnma."]}, "run_times": {"this_property": ["r²SCAN single point with band energies, 2 runs (9 atoms, 64 k-points): 8 s (bands at 56 k-points) and 11 s (bands at 186 k-points) on 4 vCPUs (AMD EPYC).", "r²SCAN single point with band energies, 4 runs (9 atoms, 64 k-points): from 7 s (bands at 250 k-points) to 9 s (bands at 320 k-points) on 16 vCPUs (AMD EPYC), summing to 31 s.", "BoltzTraP2, band interpolation and Boltzmann transport (9 atoms, 6 bands, 706 irreducible k-points): 25 s on 4 vCPUs (Intel Xeon).", "Together these used 11 vCPU-minutes."]}}